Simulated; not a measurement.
{"formula": "La6AgIn", "space_group": "I4/mmm", "property": "Bader charges", "method": {"name": "r²SCAN, with Bader's analysis of the density", "program": "our DFT code", "known_error": "In our tests on over 100 crystals, our DFT code's and VASP's mean charges of an element differed by 0.01 e in the median, and by about 0.3 e at most, in perchlorates, where our DFT code's match a calculation with all the electrons."}, "notes": ["Sites are numbered by element in the order of the structure's list, and are given only where an element's atoms differ by 0.05 e or more.", "A Bader charge is not an oxidation state: in a salt it's usually smaller, and in an alloy it also counts how the atoms share the space.", "Our own script averages the atoms' charges, and gives any maximum of the density on a bond between two like atoms of a non-metal or metalloid to those atoms.", "Electrons between the atoms, as in an electride, count as an atom's unless the density has a maximum there."], "structure": {"cell": {"a": 5.675, "c": 16.23}, "sites": [["La", "4e", 0, 0, 0.2769], ["La", "8g", 0, 0.5, 0.1105], ["Ag", "2a", 0, 0, 0], ["In", "2b", 0, 0, 0.5]], "relaxed_in": "r²SCAN", "starting_structure": "a calculated one from the Alexandria database"}, "values": {"mean_charges_e": {"La": 0.44, "Ag": -1.23, "In": -1.43}, "charges_of_unlike_sites_e": {"La1": 0.06, "La2": 0.64}, "mean_basin_volumes_Å3": {"La": 32.4, "Ag": 32.8, "In": 34.2}}, "ground_state": {"method": "r²SCAN", "program": "our DFT code", "energy_above_hull_meV_per_atom": 48, "magnetic_order": "none"}, "run_times": {"this_property": ["Our DFT code, r²SCAN single point with Bader charges (8 atoms, 392 k-points): 28 s on 4 vCPUs (AMD EPYC)."]}}